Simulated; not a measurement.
{"formula": "Sr3Hf2TiO9", "space_group": "P-3m1", "property": "Seebeck coefficient against doping and temperature", "of": {"carriers": "electrons"}, "method": {"name": "Boltzmann equation at a constant relaxation time, on HSE06's bands with spin–orbit coupling, as our own script fitted them to its levels and r²SCAN's", "program": "The DFT code and BoltzTraP2 26.3.1", "known_error": "In our only tests with gaps over 1 eV in r²SCAN, on three oxides and TiCoSb, whose gaps reach 2.2 eV, it fell short of all 14 measured coefficients, typically by a third."}, "notes": ["BoltzTraP2 interpolated the bands from 185 k-points that symmetry leaves distinct, and misses further points near the edges by about 2 meV.", "Each mass is that of one parabolic band with as many electrons and the same conductivity or Seebeck coefficient.", "The values without an axis are for grains of all orientations side by side.", "While one sign of carrier conducts, the coefficient depends on how the relaxation time changes with energy, and not on its length. The second set of values has scattering in proportion to the density of states, which in doped crystals missed measurements by more, nearly always falling short, and sometimes had the wrong sign.", "Doping only moves the Fermi level in the static crystal's bands, which is crude at 10²¹ per cm³. Phonon drag and polarons are left out, and whether the crystal can be so doped or so heated isn't calculated.", "The remaining notes are on the crystal's structure and ground state.", "In a wide-gap oxide of Ti, V, Nb, Ta, Mo or W, the gap in r²SCAN is typically 0 to 15% below the measured edge of absorption, by our tests."], "values": {"net_doping_per_cm3": [1e+18, 1e+19, 1e+20, 1e+21], "seebeck_coefficient_microvolt_per_K": {"300 K": [-563, -367, -188, -76], "600 K": [-682, -485, -293, -131], "900 K": [-743, -545, -349, -167]}, "seebeck_coefficient_with_scattering_by_density_of_states_microvolt_per_K": {"300 K": [-478, -285, -118, -31], "600 K": [-592, -395, -207, -71], "900 K": [-660, -462, -269, -106]}, "seebeck_coefficient_by_axis_microvolt_per_K": {"a": {"300 K": [-564, -368, -189, -77], "600 K": [-684, -487, -295, -134], "900 K": [-747, -549, -353, -171]}, "c": {"300 K": [-562, -366, -186, -73], "600 K": [-678, -480, -288, -126], "900 K": [-734, -536, -340, -156]}}, "conductivity_over_relaxation_time_1e18_per_ohm_m_s": {"300 K": [0.035, 0.35, 3.4, 31], "600 K": [0.032, 0.32, 3.2, 30], "900 K": [0.03, 0.3, 2.9, 27]}, "conductivity_over_relaxation_time_by_axis_1e18_per_ohm_m_s": {"a": {"300 K": [0.036, 0.35, 3.5, 32], "600 K": [0.033, 0.33, 3.3, 31], "900 K": [0.031, 0.31, 3.1, 29]}, "c": {"300 K": [0.034, 0.34, 3.3, 29], "600 K": [0.031, 0.31, 3.0, 27], "900 K": [0.027, 0.27, 2.7, 24]}}, "fermi_level_above_the_conduction_band_bottom_eV": {"300 K": [-0.1, -0.03, 0.04, 0.18], "600 K": [-0.26, -0.14, -0.02, 0.16], "900 K": [-0.46, -0.28, -0.09, 0.12]}, "conductivity_mass_in_electron_masses": {"300 K": [0.81, 0.81, 0.82, 0.91], "600 K": [0.87, 0.87, 0.88, 0.95], "900 K": [0.95, 0.95, 0.96, 1.0]}, "seebeck_mass_in_electron_masses": {"300 K": [1.7, 1.7, 1.9, 2.6], "600 K": [2.2, 2.2, 2.2, 2.5], "900 K": [2.3, 2.3, 2.3, 2.4]}, "highest_power_factor_over_relaxation_time_1e10_W_per_m_K2_s": {"300 K": 18, "600 K": 51, "900 K": 76}, "doping_at_that_power_factor_per_cm3": {"300 K": 1e+21, "600 K": 1e+21, "900 K": 1e+21}, "seebeck_coefficient_at_that_power_factor_microvolt_per_K": {"300 K": -76, "600 K": -131, "900 K": -167}, "with_a_coefficient_of_at_least_100_microvolt_per_K": {"highest_power_factor_over_relaxation_time_1e10_W_per_m_K2_s": {"300 K": 17}, "doping_at_that_power_factor_per_cm3": {"300 K": 5e+20}, "seebeck_coefficient_at_that_power_factor_microvolt_per_K": {"300 K": -101}}, "gap_of_these_bands_eV": 4.31}, "structure": {"cell": {"a": 5.72, "c": 7.015}, "sites": [["Sr", "1a", 0, 0, 0], ["Sr", "2d", "1/3", "2/3", 0.3375], ["Hf", "2d", "1/3", "2/3", 0.8277], ["Ti", "1b", 0, 0, 0.5], ["O", "3e", 0.5, 0, 0], ["O", "6i", 0.162, 0.838, 0.66]], "relaxed_in": "r²SCAN", "starting_structure": "a calculated one from the Alexandria database"}, "ground_state": {"method": "r²SCAN", "program": "dft", "energy_above_hull_meV_per_atom": 31, "magnetic_order": "none"}, "notes_on_the_results": {"notes": ["The bands are r²SCAN's, corrected by a fit to HSE06's own levels at 36 k-points. Near the edges the fit misses a point that is left out of it by about 2 meV, on average.", "The bands have a gap of 4.31 eV, against a gap of 3.19 eV in r²SCAN with spin–orbit coupling.", "Within 0.3 eV of their bottom, the conduction bands have minima at Γ (one valley, shared by 2 bands) and at Γ (one valley, 0.09 eV higher).", "The highest power factor is sought among the dopings of 10¹⁷ to 10²¹ per cm³ that give the coefficient the carriers' own sign, and leave the Fermi level within 0.5 eV of the gap. At 300, 600 and 900 K it is still rising at one of those limits. At 300 K its coefficient is under 100 μV/K in size, so the carriers' own conduction of heat would leave a poor thermoelectric."]}, "run_times": {"this_property": ["r²SCAN+SOC single point with band energies, 6 runs (15 atoms, 4×4×4 k-mesh): from 8 s (bands at 11 k-points) to 78 s (bands at 87 k-points) on 16 vCPUs, summing to 3.0 min.", "Gaussian-process model of a hybrid's correction to the bands, 3 runs: 1 to 2 s each on 4 vCPUs (Intel Xeon), summing to 4 s.", "HSE06+SOC single point with band energies, 2 runs (15 atoms, 18 k-points, light settings): 66 s (bands at 12 k-points) and 1.7 min (bands at 18 k-points) on 16 vCPUs (AMD EPYC).", "BoltzTraP2, band interpolation and Boltzmann transport (15 atoms, 15 bands, 185 irreducible k-points): 6 s on 4 vCPUs (Intel Xeon).", "BoltzTraP2, band interpolation and search for valleys (15 atoms, 15 bands, 185 irreducible k-points): 3 s on 4 vCPUs (Intel Xeon).", "Together these used 94 vCPU-minutes."]}}